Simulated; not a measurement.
{"property": "XPS core-level shifts at a defect", "host": "rutile TiO₂", "formula": "TiO2", "space_group": "P4_2/mnm", "defect": "Al on a site of Ti next to a vacancy of O", "symbol": "Al_Ti–v_O(+1)", "charge": 1, "series": ["Core-level shifts of Al in rutile TiO₂", "Core-level shifts of the host's atoms around a guest on a site of Ti next to a vacancy of O in rutile TiO₂"], "method": "Every value is calculated by DFT, and not measured, in the plane-wave PAW program VASP 6.6.1. The cell has 144 sites, on a lattice from r²SCAN in our DFT code, with one mean-value k-point, a cutoff of 410 eV and the PAW files Al_GW, O and Ti_sv. The start is the lowest state of this charge in an earlier search of many sites, shapes and spins, in r²SCAN and HSE06. Its relaxation is in the meta-GGA r²SCAN, as a closed shell. That state's bonds, charges and core levels are used to choose at most three atoms, within 5.5 Å of the defect. On that structure, r²SCAN, the screened hybrid HSE06 and the GGA PBEsol give each one's binding energy as the difference of two total energies (ΔSCF), without and with a whole core hole. Its electron leaves the cell, the valence electrons relax, and the atoms and the other core electrons are held. The hole has no spin, and there is no spin–orbit coupling. Such an energy holds a constant of the PAW file, so only its shift is given, from a reference in the same supercell. Our own code aligns each cell with the perfect one by its far atoms' core levels, and takes out the potential of a charged defect's images, as Kumagai and Oba's point charges (Phys. Rev. B 89, 195205) in the crystal's calculated static permittivity. Bader charges are from critic2, with the smooth valence density summed in the whole density's basins, so they can differ from all-electron ones. The warm-ups start from neutral atoms' density, which in a charged cell draws a harmless warning from VASP's mixer (BRMIX).", "definitions": "A positive shift is to a higher binding energy. It's that between two peaks of one sample, with one Fermi level, in the limit of few defects. A defect that moves the Fermi level also moves all the peaks together, which isn't counted. A charged defect's own potential is counted, with no screening by free carriers or by a nearby defect of the other sign. The initial-state part is from the Kohn–Sham core level in the ground state, and the screening part is the rest, which is negative where the electrons screen the hole better than at the reference. The final state is the one that an SCF with a closed shell reached, and there are no satellites, widths or intensities. Few atoms lie beside a dilute defect, so a shift doesn't show that its peak could be seen. A small v is a vacancy.", "lab_check": "This method missed its lab check, whose mark was a mean miss of 25%. On 36 shifts of a host's atom with one or two known bonds changed, r²SCAN's mean miss was 0.63 eV, or 56% of the measured shifts' mean size (59% in HSE06 and 52% in PBEsol). Of the 34 that were measured at 0.3 eV or more, it gave 33 the right sign and 1 almost no shift, but it gave the smaller shift of Si–H in silicon the wrong sign. All are lines of O, C, Si, Ge or As, so no metal's line was checked, and none was measured at a lone defect in a bulk crystal. They are of the same bond at a surface, at an interface or in a film, where its strain, screening and charge differ. Our shift was too large in 13 of the 14 where our defect was charged (mostly O–H), and too small in 15 of the 22 where it was neutral. On 6 shifts between two forms of a guest, mostly in heavily doped or implanted samples, r²SCAN's mean miss was 2.55 eV (89%), with every sign right. Most of that miss is from two shifts in SiO₂ between forms of opposite charge, which it made about 2.5 times too large.", "known_error": "In our tests in r²SCAN, a cell about twice as large moved 35 shifts at 16 charged defects by a mean 0.02 eV (1.5% of their mean size) and at most 0.08, and 12 shifts at 6 neutral ones by a mean 0.04 eV (6%) and at most 0.15, at a deep defect in silicon. A cutoff of 600 eV with harder PAW files for the light elements moved 20 shifts by a mean 0.01 eV (0.7%). Like atoms' core levels in the perfect cells differ by up to 0.04 eV, and mostly by under 0.01, so a shift of under 0.1 eV means little. Searching 61 defects again, with three times the random moves, found a lower state at 7 of their 183 stable charges (4%).", "notes": ["In our tests on a few gas molecules, the frozen core of this PAW file for Al put two Al 2p shifts a mean 0.15 eV (12%) off all-electron ΔSCF's in PySCF."], "lines": [{"line": "Al 2p", "atom": "Al1", "which": "the defect's own Al", "neighbours_in_r²SCAN": "5 O at 1.77 to 1.88 Å", "Bader_charge_in_r²SCAN_e": 2.5, "against": "the line of Al_Ti(-1) in the same crystal", "shift_eV": {"r²SCAN": -0.13, "HSE06": -0.09, "PBEsol": -0.12}, "agreement_between_methods": "The three methods don't settle the sign, as at least one is within 0.1 eV of zero. They span 0.04 eV, or 35% of their mean size.", "parts_in_r²SCAN_eV": {"initial_state": -0.14, "screening": 0.01}, "alignment_and_images_included_in_r²SCAN_eV": -0.05, "reference_sites_in_r²SCAN": [{"neighbours": "6 O at 1.91 to 1.95 Å", "Bader_charge_e": 2.52}]}, {"line": "O 1s", "atom": "O3", "which": "the O whose bonds the defect changes most, or one of several such, which is on or near a site of its own, 1.9 Å from the nearest part of the defect", "neighbours_in_r²SCAN": "1 Al at 1.87 Å and 2 Ti at 1.93 to 1.98 Å", "Bader_charge_in_r²SCAN_e": -1.31, "against": "the line of O in the perfect crystal", "shift_eV": {"r²SCAN": 0.04, "HSE06": 0.02, "PBEsol": 0.03}, "agreement_between_methods": "The three methods agree that it's within 0.1 eV of zero. They span 0.02 eV.", "parts_in_r²SCAN_eV": {"initial_state": -0.22, "screening": 0.26}, "alignment_and_images_included_in_r²SCAN_eV": -0.07, "reference_sites_in_r²SCAN": [{"neighbours": "3 Ti at 1.95 to 1.98 Å", "Bader_charge_e": -1.17}]}, {"line": "Ti 2p", "atom": "Ti8", "which": "the Ti whose bonds the defect changes most, or one of several such, which is on or near a site of its own, 2.2 Å from the nearest part of the defect", "neighbours_in_r²SCAN": "5 O at 1.77 to 1.97 Å", "Bader_charge_in_r²SCAN_e": 2.27, "against": "the line of Ti in the perfect crystal", "shift_eV": {"r²SCAN": -0.26, "HSE06": -0.33, "PBEsol": -0.25}, "agreement_between_methods": "The three methods agree on the sign. They span 0.08 eV, or 29% of their mean size.", "parts_in_r²SCAN_eV": {"initial_state": -0.38, "screening": 0.12}, "alignment_and_images_included_in_r²SCAN_eV": -0.08, "reference_sites_in_r²SCAN": [{"neighbours": "6 O at 1.95 to 1.98 Å", "Bader_charge_e": 2.34}]}], "structure_in_r²SCAN": {"shape": "One Al lies on a 6-fold site of Ti, with 5 O at 1.77 to 1.88 Å. A 3-fold site of O is empty, 2.25 Å from the Al.", "largest_force_eV_per_Å": 0.03, "triplet_above_the_closed_shell_at_this_structure_and_k_point_eV": 2.4, "nearest_and_most_shifted_atoms": {"columns": "atom, x, y and z (Å from the defect's middle), Bader charge (e), and initial-state shift (eV; Al 2p, O 1s and Ti 2p) from its own site in the perfect crystal, or for one of the defect's own atoms from its reference", "rows": ["Al1 0.797 0.794 -0.001 +2.50 -0.14", "O2 2.044 2.048 0.000 -1.30 -0.06", "O3 1.427 -0.305 -1.377 -1.31 -0.22", "O4 -0.305 1.423 1.374 -1.31 -0.21", "O5 -0.306 1.432 -1.378 -1.30 -0.21", "O6 1.439 -0.304 1.379 -1.30 -0.21", "Ti7 -1.855 -1.853 1.669 +2.27 -0.38", "Ti8 -1.848 -1.858 -1.668 +2.27 -0.38", "O9 -2.498 -2.496 0.001 -1.20 +0.00", "O10 -3.049 -0.309 -1.463 -1.18 +0.06", "O11 -0.306 -3.046 1.465 -1.18 +0.06", "O12 -3.052 -0.308 1.468 -1.18 +0.06", "O13 -0.306 -3.050 -1.464 -1.18 +0.06", "Ti14 0.592 0.522 2.897 +2.35 +0.13", "Ti15 0.536 0.581 -2.908 +2.35 +0.14", "O16 -0.828 -0.830 2.939 -1.17 +0.07", "O17 -2.636 -2.633 3.047 -1.11 +0.44", "O18 -2.634 -2.635 -3.044 -1.11 +0.44"]}, "references": {"Al_Ti(-1)": "One Al lies on a 6-fold site of Ti, with 6 O at 1.91 to 1.95 Å."}, "primitive_cell_Å": ["0.0000 0.0000 2.9532", "4.5962 0.0000 0.0000", "0.0000 4.5962 0.0000"], "supercell_matrix": [[3, 0, 2], [-3, 2, 0], [-3, 0, 2]], "nearest_image_Å": 12.8}, "run_times": ["r²SCAN relaxation in VASP, with core levels and a triplet's single point, 2 runs (143 to 144 atoms): 1,233 to 1,962 s each on 16 vCPUs (AMD EPYC, Intel Xeon).", "r²SCAN relaxation of the perfect cell in VASP, with core levels and Bader charges (144 atoms): 364 s on 16 vCPUs (AMD EPYC).", "r²SCAN single point in VASP, and its Bader charges in critic2, 3 runs (143 to 144 atoms): 256 to 267 s each on 16 vCPUs (AMD EPYC).", "r²SCAN single points without a core hole and with each, in VASP, from a semilocal warm-up, 4 runs (143 to 144 atoms): 408 to 1,688 s each on 16 vCPUs (AMD EPYC, Intel Xeon).", "HSE06 single point without a core hole, in VASP, from a semilocal warm-up, 3 runs (143 to 144 atoms): 1,657 to 2,590 s each on 16 vCPUs (AMD EPYC, Intel Xeon).", "HSE06 single point with a core hole, in VASP, from a semilocal warm-up, 6 runs (143 to 144 atoms): 1,819 to 4,590 s each on 16 vCPUs (AMD EPYC, Intel Xeon).", "PBEsol single points without a core hole and with each, in VASP, from a semilocal warm-up, 4 runs (143 to 144 atoms): 221 to 583 s each on 16 vCPUs (AMD EPYC, Intel Xeon).", "PBEsol single point without a core hole, in VASP, from a semilocal warm-up (144 atoms): 177 s on 16 vCPUs (AMD EPYC)."]}